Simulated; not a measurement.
{"formula": "CdF2", "space_group": "Fm-3m", "property": "sound speeds, the Debye temperature, and rough estimates of the thermal conductivity", "method": {"name": "Christoffel's equation for sound, starting from the crystal as relaxed in LDA", "program": "dft", "run_in": "LDA", "by_quantity": ["Debye temperature, longitudinal speed of sound, transverse speed of sound: LDA, from the elastic constants"], "in_general": "The elastic constants, from strained cells in the ground state's own method, give the speeds and the Debye temperature. Cahill's model gives the conductivity of a glass, and Slack's formula a rough one for the crystal, with no scattering calculated and the anharmonicity guessed from Poisson's ratio. In our test on 51 measured crystals, with r²SCAN's elastic constants, Slack's was typically off by a factor of 2.6, either way. The ground state's own program gives the stresses. Our own scripts fit the elastic constants to them, and apply the published formulas."}, "structure": {"cell": {"a": 5.297}, "sites": [["Cd", "4a", 0, 0, 0], ["F", "8c", 0.25, 0.25, 0.25]], "relaxed_in": "LDA", "starting_structure": "a measured one from the Crystallography Open Database"}, "values": {"longitudinal_sound_speed_of_a_polycrystal_in_km/s": 5.1, "shear_sound_speed_of_a_polycrystal_in_km/s": 2.31, "Debye_mean_of_the_sound_speeds_in_km/s": 2.57, "highest_sound_speed_in_any_direction_in_km/s": 5.53, "lowest_sound_speed_in_any_direction_in_km/s": 1.94, "acoustic_impedance_of_a_polycrystal_in_MRayl": 34.3, "Debye_temperature_from_the_elastic_constants_in_K": 330, "least_lattice_thermal_conductivity_at_300_K_by_Cahill's_model_in_W/(m_K)": 0.9, "lattice_thermal_conductivity_at_300_K_by_Slack's_formula_in_W/(m_K)": 3.7}, "notes_on_the_results": {"notes": ["Sound, from the elastic constants by the DFT code's LDA: in a polycrystal 5.10 km/s lengthwise and 2.31 in shear, from a bulk modulus of 127 GPa, a shear modulus of 35.8 GPa and a density of 6.72 g/cm³. Its acoustic impedance is 34.3 MRayl.", "The three waves' speeds in km/s are 5.53, 1.94 and 1.94 along a. Over all directions they range from 1.94 to 5.53.", "Debye temperature: 330 K, from a mean speed of 2.57 km/s, which is over the single crystal's directions and weights the slowest waves most.", "Cahill's model gives 0.90 W/(m K) at 300 K for the conductivity that its lattice would have as a glass, which is roughly the least that it could have.", "Slack's formula gives 3.7 W/(m K) at 300 K, for 3 atoms in the primitive cell and a Grüneisen parameter of 2.32, which is only guessed from Poisson's ratio, 0.37. No scattering of phonons was calculated."]}, "run_times": {"this_calculation": ["LDA relaxation in a fixed cell for the elastic constants, 2 runs (3 atoms, 8×8×8 k-mesh, 3 steps): 3 s each on 4 vCPUs (Intel Xeon)."]}}